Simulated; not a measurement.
{"formula": "CsBaVF6", "space_group": "Imma", "property": "magnetic ground state among collinear orders", "method": {"name": "r²SCAN+U (U = 1 eV on V)", "program": "dft", "known_error": "On oxides and halides with a U in our tests, it told rightly whether a magnet has a net moment or is an antiferromagnet in 158 of 184, missed measured ordered moments by 0.3 μB on average, and gave an order to 10 of 11 that really have none. Its competing phases and elements may have used any of our builds. Put on one zero, their energies agreed within 0.13 meV per atom in nine of ten, but about one magnetic run in fifty ended in another state."}, "notes": ["The moments are spins alone, and a site's is that within a sphere whose radius is about 0.4 of its atom's shortest bond.", "In our tests on five chlorides and bromides, the gap in r²SCAN with a U was up to 1.5 eV too narrow. We have tested no fluoride, whose gap may be several eV too narrow."], "caution": "Some of these results are doubtful; see the notes after them.", "structure": {"cell": {"a": 7.702, "b": 8.46, "c": 10.516}, "sites": [["Cs", "4e", 0, 0.25, 0.5932], ["Ba", "4a", 0, 0, 0], ["V", "4c", 0.25, 0.25, 0.25], ["F", "4e", 0, 0.25, 0.1868], ["F", "4e", 0, 0.25, 0.8711], ["F", "16j", 0.211, 0.0902, 0.3753]], "relaxed_in": "r²SCAN+U (U = 1 eV on V)", "starting_structure": "a calculated one from the Alexandria database"}, "values": {"magnetic_order": "antiferromagnetic", "kind_of_order_is_decided_in_this_method": true, "net_moment_μB_per_formula_unit": 0.0, "site_moments_μB": {"V": [1.52, -1.52]}, "list_of_orders": [{"order": "the ground state's order (spins opposed in all of the V–V pairs at 3.85 Å and all at 6.75 Å)", "energy_meV_per_magnetic_atom": -1.0}, {"order": "spins opposed in all of the V–V pairs at 3.85 Å and half at 6.75 Å", "energy_meV_per_magnetic_atom": -1.0}, {"order": "spins opposed in all of the V–V pairs at 3.85 Å and none at 6.75 Å", "energy_meV_per_magnetic_atom": -1.0}, {"order": "spins opposed in half of the V–V pairs at 3.85 Å and half at 6.75 Å", "energy_meV_per_magnetic_atom": -0.5}, {"order": "parallel spins", "energy_meV_per_magnetic_atom": 0}]}, "ground_state": {"method": "r²SCAN+U", "program": "dft", "energy_above_hull_meV_per_atom": 22}, "notes_on_the_results": {"notes": ["By their coarse meshes of k-points, the list's energies can be several meV off.", "Spins are opposed in all of the V–V pairs at 3.85 Å. The spins form alternating (101) layers, 3.1 Å apart. The pairs that F bridges at over 140° are V–F–V at 3.85 Å (142°), all opposed.", "This is the lowest state found from eight collinear starts. The list's distances and energies, per V, are from rougher runs with fewer k-points, on the structure relaxed from parallel spins. With the full k-points, and relaxed only where that promised a gain, this state lies 1.0 meV per V below parallel spins. Relaxing this order promised next to no gain, so its structure is the one to which the parallel start relaxed. The list leaves out further states, from 0.0 up.", "The electrons with a U may settle in several states, and this is the lowest that a search found in this cell."]}}